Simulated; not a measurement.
{"formula": "Na2CuMnCl6", "space_group": "P1", "property": "relaxed structure and formation energy", "method": {"name": "r²SCAN+U (U = 1.7 eV on Mn)", "program": "dft", "known_error": "On oxides and halides with a U in our tests, it missed measured formation enthalpies by 0.03 eV per atom and volumes by 1% on average. Its competing phases and elements may have used any of our builds. Put on one zero, their energies agreed within 0.13 meV per atom in nine of ten, but about one magnetic run in fifty ended in another state."}, "notes": ["A learned potential took the relaxation's first steps, and DFT finished it. No distortion of lower symmetry was looked for, except any that an order of spins or orbitals brings, so the crystal may be unstable against one.", "The hull is built from a list of measured and predicted phases of these elements, in the same method. Most of those were relaxed by a learned potential and then loosely by DFT, which in a few left the potential's cell as it was.", "The energies of the metals with a U, and of O₂, F₂ and Cl₂, each have a shift that is fitted to measured formation enthalpies.", "A label such as Na1 counts that element's sites, in the structure's order.", "The formation energy is relative to bcc Na, fcc Cu, Mn's fitted energy and Cl₂'s fitted energy.", "Our list of phases has no other structure of this formula, so none was compared.", "r²SCAN binds monovalent Cu in halides too weakly against divalent Cu and the metal, by 0.3 to 0.5 eV for each Cu atom in our tests against measurement. So it makes the real CuCl, CuBr and CuI unstable, and halides with less Cu too stable.", "r²SCAN+U can choose the wrong magnetic order, or give one to a crystal that really has none."], "caution": "Some of these results are doubtful; see the notes after them.", "values": {"formation_energy_eV_per_atom": -1.515, "energy_above_hull_meV_per_atom": 37, "band_gap_eV": 0.89, "gap_is_direct": false, "least_direct_gap_eV": 0.97, "density_g_per_cm3": 2.56, "volume_Å3_per_atom": 24.51, "magnetic_order": "ferrimagnetic", "kind_of_order_is_decided_in_this_method": false, "net_moment_μB_per_formula_unit": 4.0, "dimensions_of_bonding": 3, "is_polar": true, "nearest_neighbours_Å": {"Cu–Cl": 2.31, "Mn–Cl": 2.42, "Na–Cl": 2.69}, "neighbours": {"Na1": "6 Cl at 2.69 to 2.86 Å [NaCl₆ octahedron, angles 76 to 99°]", "Na2": "6 Cl at 2.74 to 2.92 Å [NaCl₆ octahedron, angles 71 to 106°]", "Cu": "6 Cl (4 at 2.31 to 2.35 and 2 at 2.67 to 2.97 Å) [CuCl₆ octahedron, uneven bonds, angles 82 to 96°]", "Mn": "6 Cl at 2.42 to 2.66 Å [MnCl₆ octahedron, uneven bonds, angles 76 to 100°]", "Cl1 and Cl2": "1 Mn at 2.42 to 2.49 Å, 2 Na at 2.69 to 2.76 Å and 1 Cu at 2.67 to 2.97 Å", "Cl3, Cl4, Cl5 and Cl6": "1 Cu at 2.31 to 2.35 Å, 1 Mn at 2.54 to 2.66 Å and 2 Na at 2.71 to 2.92 Å"}, "shortest_distances_of_other_pairs_Å": {"Na–Cu": 3.46, "Na–Mn": 3.51, "Cu–Mn": 3.73}, "lowest_mixture_of_other_formulas": [{"formula": "Na2MnCl4", "space_group": "Cmmm", "share_of_atoms": 0.7, "formation_energy_eV_per_atom": -1.901, "structure_is_from": "Alexandria"}, {"formula": "CuCl2", "space_group": "C2/m", "share_of_atoms": 0.3, "formation_energy_eV_per_atom": -0.739, "structure_is_from": "the Materials Project"}], "energy_above_that_mixture_meV_per_atom": 37}, "structure": {"cell": {"a": 6.421, "b": 6.434, "c": 7.533, "alpha": 89.48, "beta": 65.73, "gamma": 62.43}, "sites": [["Na", "1a", 0, 0, 0], ["Na", "1a", 0.0028, 0.4925, 0.4937], ["Cu", "1a", 0.6492, 0.6654, 0.009], ["Mn", "1a", 0.344, 0.3057, 0.9701], ["Cl", "1a", 0.1811, 0.2477, 0.7474], ["Cl", "1a", 0.2045, 0.0821, 0.2214], ["Cl", "1a", 0.5082, 0.5777, 0.7926], ["Cl", "1a", 0.5088, 0.428, 0.1977], ["Cl", "1a", 0.7842, 0.8956, 0.7961], ["Cl", "1a", 0.8641, 0.6851, 0.1878]], "relaxed_in": "r²SCAN+U (U = 1.7 eV on Mn)", "before_relaxation": {"source": "a calculated one from the Alexandria database", "space_group": "R3", "cell": {"a": 6.696, "c": 19.028}, "sites": [["Na", "3a", 0, 0, 0], ["Na", "3a", 0, 0, 0.4819], ["Cu", "3a", 0, 0, 0.2135], ["Mn", "3a", 0, 0, 0.7981], ["Cl", "9b", 0.0251, 0.6346, 0.5506], ["Cl", "9b", 0.0481, 0.3583, 0.3995]]}}, "notes_on_the_results": {"notes": ["The crystal's relaxation began in space group R3 with 10 atoms in the primitive cell, and didn't keep that symmetry.", "Through its 6 Cl, Na1 shares edges with 3 Cu and 3 Mn, and corners with 6 Na (Na–Cl–Na 123 to 133°). Through its 6 Cl, Na2 shares faces with 1 Cu and 1 Mn, and corners with 6 Na (Na–Cl–Na 123 to 133°), 3 Cu and 3 Mn. Through its 6 Cl, Cu shares a face with 1 Na, edges with 3 Na and 3 Mn, and corners with 3 Na. Through its 6 Cl, Mn shares a face with 1 Na, edges with 3 Na and 3 Cu, and corners with 3 Na.", "The Na₂MnCl₄ in the mixture lies 8 meV per atom below a measured form, which is in space group Pbam (COD 2106200).", "The magnetic order is undecided, since an order that lay near or below parallel spins in rougher runs has no final run on this structure.", "Occupations of the d shells' natural orbitals, out of 1 for each spin, with U = 1.7 eV on Mn: Mn, majority 1.00 × 3, 0.99 × 2 and minority 0.10, 0.08, 0.03, 0.02 × 2.", "The band gap is indirect, from Γ to a point near k = (0.33, 0.27, 0.49). Both edges of the gap belong to the majority spin. The least direct gap within one spin lies at the zone-boundary point k = (0.5, 0, 0). Here k is in the reciprocal axes of the conventional cell.", "The crystal has moments on Cu, which has no U, and in our tests on such compounds the gap in r²SCAN+U was typically a third of HSE06's."]}, "run_times": {"relaxation_and_ground_state": ["The learned potential PET-OMat, first guess at the structure, which DFT may not use (10 atoms): 5 s on 4 vCPUs (AMD EPYC).", "r²SCAN+U single point, 11 runs (10 atoms, spin-polarised): from 14 s to 64 s (both of those: 50 k-points) on 4 vCPUs (Intel Xeon), summing to 5.5 min.", "r²SCAN+U single point, 24 runs (spin-polarised): from 9 s (20 atoms, 50 k-points, light settings) to 4.8 min (40 atoms, 128 k-points) on 16 vCPUs, summing to 22 min.", "r²SCAN+U search for the lowest filling of the orbitals (10 atoms, 16 k-points, spin-polarised, light settings): 13 s on 4 vCPUs (Intel Xeon).", "r²SCAN+U relaxation, 7 runs (spin-polarised): from 25 s (10 atoms, 196 k-points, 6 steps) to 5.8 min (40 atoms, 60 k-points, 16 steps) on 16 vCPUs, summing to 13 min.", "r²SCAN+U single point, 2 runs (10 atoms, 5×5×5 k-mesh, spin-polarised, light settings): 31 to 33 s each on 4 vCPUs (Intel Xeon).", "r²SCAN+U single point, 3 runs (20 atoms, 64 k-points, spin-polarised, light settings): 52 s to 3.0 min each on 16 vCPUs (Intel Xeon), summing to 6.5 min.", "r²SCAN+U single point with band energies, 2 runs (10 atoms, 180 k-points, spin-polarised): 32 s (bands at 96 k-points) and 72 s (bands at 304 k-points) on 16 vCPUs (Intel Xeon).", "Together these used 12 vCPU-hours."]}}